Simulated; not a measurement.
{"formula": "CsAsCl6", "space_group": "C2/c", "property": "relaxed structure and formation energy", "method": {"name": "r²SCAN+rVV10", "program": "dft"}, "notes": ["A learned potential took the relaxation's first steps, and DFT finished it. No distortion of lower symmetry was looked for, except any that an order of spins or orbitals brings, so the crystal may be unstable against one.", "The hull is built from a list of measured and predicted phases of these elements, in the same method. Most of those were relaxed by a learned potential and then loosely by DFT, which in a few left the potential's cell as it was.", "A label such as Cl1 counts that element's sites, in the structure's order.", "The formation energy is relative to bcc Cs, grey As and Cl₂ molecules.", "Our list of phases has no other structure of this formula, so none was compared.", "The gap of a halide in r²SCAN+rVV10 is typically 25 to 35% too narrow, by our tests."], "structure": {"cell": {"a": 11.855, "b": 6.292, "c": 12.053, "beta": 103.09}, "sites": [["Cs", "4e", 0, 0.1296, 0.25], ["As", "4c", 0.25, 0.25, 0], ["Cl", "8f", 0.0771, 0.3679, 0.8953], ["Cl", "8f", 0.1616, 0.0451, 0.5449], ["Cl", "8f", 0.2157, 0.4189, 0.1556]], "relaxed_in": "r²SCAN+rVV10", "before_relaxation": {"source": "a calculated one from the Open Quantum Materials Database", "space_group": "C2/c", "cell": {"a": 12.216, "b": 6.517, "c": 12.334, "beta": 102.95}, "sites": [["Cs", "4e", 0, 0.123, 0.25], ["As", "4c", 0.25, 0.25, 0], ["Cl", "8f", 0.0827, 0.3682, 0.8948], ["Cl", "8f", 0.1603, 0.0364, 0.542], ["Cl", "8f", 0.2151, 0.414, 0.1528]]}}, "values": {"formation_energy_eV_per_atom": -1.161, "energy_above_hull_meV_per_atom": 0, "cohesive_energy_eV_per_atom": 2.62, "band_gap_eV": 1.6, "gap_is_direct": true, "least_direct_gap_eV": 1.6, "density_g_per_cm3": 3.19, "volume_Å3_per_atom": 27.37, "magnetic_order": "none", "dimensions_of_bonding": 3, "is_polar": false, "nearest_neighbours_Å": {"As–Cl": 2.26, "Cs–Cl": 3.53}, "neighbours": {"Cs": "12 Cl at 3.53 to 3.67 Å [CsCl₁₂ anticuboctahedron]", "As": "6 Cl (2 at 2.26 and 4 at 2.27 Å) [AsCl₆ octahedron]", "Cl1": "1 As at 2.27 Å and 2 Cs at 3.60 and 3.63 Å", "Cl2": "1 As at 2.26 Å and 2 Cs at 3.62 and 3.67 Å", "Cl3": "1 As at 2.27 Å and 2 Cs at 3.53 and 3.56 Å"}, "lowest_mixture_of_other_formulas": [{"formula": "Cs2AsCl6", "space_group": "Fm-3m", "share_of_atoms": 0.562, "formation_energy_eV_per_atom": -1.558, "structure_is_by_analogy": true}, {"formula": "AsCl3", "space_group": "P2_12_12_1", "share_of_atoms": 0.25, "formation_energy_eV_per_atom": -0.905, "structure_is_from": "the Materials Project"}, {"formula": "Cl2", "space_group": "Cmce", "share_of_atoms": 0.188, "formation_energy_eV_per_atom": -0.207, "structure_is_from": "the Materials Project"}], "energy_above_that_mixture_meV_per_atom": -19}, "notes_on_the_results": {"notes": ["The relaxed crystal is itself among the listed phases, one from OQMD.", "No moments survive from a start with parallel spins.", "The band gap is direct, at Γ."], "on_the_method": {"known_error": "On compounds with a large volume per atom in our tests, it missed measured formation enthalpies by 0.06 eV per atom and volumes by 1.7% on average. Its competing phases and elements may have used any of our builds. Put on one zero, their energies agreed within 0.13 meV per atom in nine of ten, but about one magnetic run in fifty ended in another state."}}, "run_times": {"relaxation_and_ground_state": ["The learned potential PET-MAD, first guess at the structure, which DFT may not use (16 atoms): 13 s on 4 vCPUs (AMD EPYC).", "r²SCAN+rVV10 single point, 2 runs (16 atoms): 8 s (24 k-points, spin-polarised) and 10 s (100 k-points) on 16 vCPUs (Intel Xeon).", "r²SCAN+rVV10 relaxation (16 atoms, 24 k-points, 6 steps): 20 s on 16 vCPUs (Intel Xeon).", "r²SCAN+rVV10 single point with band energies (16 atoms, 24 k-points, bands at 64 k-points): 16 s on 16 vCPUs (Intel Xeon).", "r²SCAN+rVV10 single point with band energies (16 atoms, 24 k-points, bands at 5 k-points): 12 s on 4 vCPUs (Intel Xeon).", "Together these used 16 vCPU-minutes."]}}